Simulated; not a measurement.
{"formula": "Tl2YNpO8", "space_group": "Cmmm", "property": "effective masses", "method": {"name": "r²SCAN without spin–orbit coupling or phonons, as the bare bands' conductivity masses, averaged over each edge's carriers at 300 K", "program": "The DFT code and BoltzTraP2 26.3.1"}, "notes": ["A carrier's mass is the harmonic mean over directions.", "The distance to the next band is the least at one k-point, among the states within 0.1 eV of the edge.", "A density-of-states mass gives the effective density of states at 300 K, and can lie under the conductivity mass where a band isn't parabolic.", "Values are capped at 50 mₑ. A heavier mass is only rough, and the interpolation's noise can make it far too light.", "In reality an actinide's 5f bands are much changed by spin–orbit coupling and by correlation, which are left out, so the figures for any edge that is made of them are only a rough guide.", "Coordinates of k are in the reciprocal axes of the conventional cell.", "The remaining notes are on the crystal's structure and ground state.", "Where empty 5f levels set the gap, that in r²SCAN can be far narrower than a hybrid functional's, and we haven't tested it against measurement.", "With spin–orbit coupling a gap in r²SCAN is usually too narrow, so it needn't be nearer the real one than the gap without."], "caution": "Some of these results are doubtful; see the notes after them.", "structure": {"cell": {"a": 7.13, "b": 7.404, "c": 6.796}, "sites": [["Tl", "4k", 0, 0, 0.2468], ["Y", "2b", 0.5, 0, 0], ["Np", "2c", 0.5, 0, 0.5], ["O", "4g", 0.1948, 0, 0], ["O", "4h", 0.2024, 0, 0.5], ["O", "8n", 0, 0.3263, 0.2809]], "relaxed_in": "r²SCAN", "starting_structure": "a calculated one from the Alexandria database"}, "values": {"electron_mass_mₑ": "over 50", "electron_masses_by_direction_mₑ": {"along b": "over 50", "along a": "over 50", "along c": "over 50"}, "electron_density_of_states_mass_mₑ": 33, "effective_density_of_conduction_states_at_300_K_per_cm3": 4.7e+21, "conduction_bottom_at": "near k = (0.72, 0, 0)", "distance_to_the_next_conduction_band_eV": 0.32, "hole_mass_mₑ": 1.0, "hole_masses_by_direction_mₑ": {"along a": 0.45, "along c": 1.7, "along b": 8.5}, "hole_density_of_states_mass_mₑ": 4.1, "effective_density_of_valence_states_at_300_K_per_cm3": 2.1e+20, "valence_top_at": "near k = (0.5, 0, 0)", "distance_to_the_next_valence_band_eV": 0.25}, "ground_state": {"method": "r²SCAN", "program": "dft", "energy_above_hull_meV_per_atom": 76, "magnetic_order": "none"}, "notes_on_the_results": {"notes": ["The conduction band comes within 0.02 eV of its bottom at a point near k = (0.5, 0, 0) too.", "Electrons, whose edge lies at a point near k = (0.72, 0, 0): 63 mₑ along b, 64 along a and 390 along c, with a harmonic mean of 88. Their band comes within 0.02 eV of that edge at a point near k = (0.5, 0, 0), where the gap counts as direct. Their density-of-states mass, with all bands and valleys, is 32.6 mₑ. At the edge's own wavevector, the next band lies 0.90 eV higher. Among the states within 0.1 eV of the edge, that vertical distance falls to about 0.32 eV.", "HSE06 puts the conduction bottom at zone-boundary point k = (0, 0, 0.5), so the electrons' masses may differ from these.", "The gap of these bands, 0.72 eV, is well under HSE06's with spin–orbit coupling, 1.86, so their edges may be other states than the real ones, or have other shapes."], "on_the_method": {"known_error": "We have no test on bands as narrow as its electrons', whose masses depend strongly on the functional, and whose real carriers often hop as small polarons."}}, "run_times": {"this_property": ["r²SCAN single point with band energies, 2 runs (12 atoms, 144 k-points): 18 s (bands at 1 k-point) and 32 s (bands at 62 k-points) on 4 vCPUs (Intel Xeon).", "r²SCAN single point with band energies, 5 runs (12 atoms, 144 k-points): from 10 s (bands at 156 k-points) to 24 s (bands at 320 k-points) on 16 vCPUs (Intel Xeon), summing to 81 s.", "BoltzTraP2, band interpolation and Boltzmann transport (12 atoms, 4 bands, 708 irreducible k-points): 29 s on 4 vCPUs (AMD EPYC).", "Together these used 27 vCPU-minutes."]}}